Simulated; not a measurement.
{"formula": "Hf2Co2Si", "space_group": "Cmmm", "property": "magnetic ground state among collinear orders", "method": {"name": "r²SCAN", "program": "dft", "known_error": "On metals of V to Ni other than oxides and halides in our tests, it told rightly whether a magnet has a net moment or is an antiferromagnet in 82 of 96, made strong magnets' net moments 14% too large on average, and gave moments to 13 of 22 that have no magnetic order. Its competing phases and elements may have used any of our builds. Put on one zero, their energies agreed within 0.13 meV per atom in nine of ten, but about one magnetic run in fifty ended in another state."}, "notes": ["The moments are spins alone, and a site's is that within a sphere whose radius is about 0.4 of its atom's shortest bond.", "The values with spin–orbit coupling rest on a further run, with no atom moved and the spins started along c. All the others leave it out.", "r²SCAN puts the magnetic metals Cr, Fe and Co too low in energy beside many of their compounds, so one that has been made can seem unstable, most of all where that element is among its competing phases.", "Plain r²SCAN's moments in the antiferromagnetic metals that we tested were about right where the measured ones are large, but 1 to 2 μB too high where those are about 2 μB or less. Plain r²SCAN also gives moments, small or large, to many metals that have no magnetic order."], "caution": "Some of these results are doubtful; see the notes after them.", "values": {"magnetic_order": "antiferromagnetic", "kind_of_order_is_decided_in_this_method": true, "net_moment_μB_per_formula_unit": 0.0, "site_moments_μB": {"Hf": [0.08, -0.08], "Co": [0.9, -0.9]}, "with_spin_orbit": {"sizes_of_spin_moments_μB": {"Co": 0.92}}, "without_it_on_the_same_k_points": {"sizes_of_spin_moments_μB": {"Co": 0.93}}, "list_of_orders": [{"order": "the ground state's order (spins opposed in all of the Co–Co pairs at 2.58 Å and none at 4.53 Å)", "energy_meV_per_magnetic_atom": -23}, {"order": "spins opposed in half of the Co–Co pairs at 2.58 Å and none at 4.53 Å (0.7 μB on Co)", "energy_meV_per_magnetic_atom": -9.5}, {"order": "spins opposed in half of the Co–Co pairs at 2.58 Å and all at 4.53 Å (0.6 μB on Co)", "energy_meV_per_magnetic_atom": -6.3}, {"order": "spins opposed in all of the Co–Co pairs at 2.58 Å and all at 4.53 Å (0.6 μB on Co)", "energy_meV_per_magnetic_atom": -5.9}, {"order": "parallel spins (0.5 μB on Co)", "energy_meV_per_magnetic_atom": 0}]}, "structure": {"cell": {"a": 3.987, "b": 12.352, "c": 3.162}, "sites": [["Hf", "4i", 0, 0.1384, 0], ["Co", "4j", 0, 0.3173, 0.5], ["Si", "2c", 0.5, 0, 0.5]], "relaxed_in": "r²SCAN", "starting_structure": "a guess, made by putting other elements into a structure that a learned potential had relaxed, and scaling its cell"}, "ground_state": {"method": "r²SCAN", "program": "dft", "energy_above_hull_meV_per_atom": 261}, "notes_on_the_results": {"notes": ["By their coarse meshes of k-points, the list's energies can be several meV off.", "Spins are opposed in all of the Co–Co pairs at 2.60 Å and in none at 3.16 Å. The spins form alternating (100) layers, 2.0 Å apart.", "This is the lowest state found from 18 collinear starts. The list's distances and energies, per Co, are from rougher runs with fewer k-points, on the structure relaxed from parallel spins. With the two compared states relaxed and with the full k-points, this state lies 27 meV per Co below parallel spins. The list leaves out further states, from +6.6 up."]}}